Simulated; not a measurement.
{"formula": "GaPSe2S2", "space_group": "P1", "property": "piezoelectric response", "method": {"name": "r²SCAN+rVV10, from the Berry phases and stresses of strained cells, the Born charges and the vibrations at Γ, at 0 K, with the response to a field in r²SCAN", "program": "dft", "known_error": "In our tests of r²SCAN on three crystals like wurtzite, d₃₃ was 2 to 20% from the measured one, and a soft crystal's coefficients, or those whose electrons' and atoms' parts largely cancel, can be much further off."}, "notes": ["The coefficients are the independent ones of one domain, in Voigt's notation, with x along a and y in the plane of a and b. e is for a held strain, and d for a free crystal. Both change sign in the inverted crystal.", "The remaining notes are on the crystal's structure and ground state.", "The gap in r²SCAN+rVV10 is typically 20 to 30% too narrow, by our tests."], "caution": "Some of these results are doubtful; see the notes after them.", "structure": {"cell": {"a": 5.628, "b": 5.631, "c": 5.941, "alpha": 117, "beta": 117.19, "gamma": 90.33}, "sites": [["Ga", "1a", 0, 0, 0], ["P", "1a", 0.2349, 0.7563, 0.4998], ["Se", "1a", 0.3641, 0.4119, 0.2489], ["Se", "1a", 0.5903, 0.123, 0.7521], ["S", "1a", 0.1395, 0.6455, 0.7394], ["S", "1a", 0.897, 0.8554, 0.2585]], "relaxed_in": "r²SCAN+rVV10", "starting_structure": "a calculated one from the Open Quantum Materials Database"}, "values": {"largest_longitudinal_e_C_per_m2": 0.09, "largest_longitudinal_d_pC_per_N": 2.9, "largest_shear_d_pC_per_N": 8.4, "size_of_hydrostatic_d_pC_per_N": 2.8, "largest_longitudinal_g_mV_m_per_N": 38.7, "largest_thickness_coupling_k2_percent": 0.3, "largest_shear_thickness_coupling_k2_percent": 0.7, "largest_clamped_film_e31f_C_per_m2": 0.17, "largest_harvesting_figure_GPa": 0.34, "e_C_per_m2": {"e11": -0.07, "e12": -0.04, "e13": -0.01, "e14": -0.04, "e15": 0.03, "e16": -0.01, "e21": 0.06, "e22": 0.03, "e23": 0.03, "e24": -0.01, "e25": -0.04, "e26": -0.02, "e31": -0.08, "e32": 0.1, "e33": 0.0, "e34": 0.01, "e35": -0.06, "e36": 0.11}, "d_pC_per_N": {"d11": -2.6, "d12": -2.1, "d13": 2.5, "d14": -1.4, "d15": 1.2, "d16": -1.0, "d21": 1.6, "d22": 1.1, "d23": -1.0, "d24": -0.3, "d25": -1.3, "d26": -1.4, "d31": -1.2, "d32": 2.5, "d33": -0.9, "d34": 0.8, "d35": -2.6, "d36": 7.1}}, "ground_state": {"method": "r²SCAN+rVV10", "program": "dft", "energy_above_hull_meV_per_atom": 2, "magnetic_order": "none"}, "notes_on_the_results": {"notes": ["Elastic constants, with the atoms free and no field: C₁₁ = 49.7, C₁₂ = 3.2, C₁₃ = 27.6, C₂₂ = 48.8, C₂₃ = 28.1, C₃₃ = 48.6, C₄₄ = 32.1, C₅₅ = 31.6 and C₆₆ = 15.9 GPa, among others.", "The longitudinal e is largest in size along (x, y, z) = (0.83, −0.29, 0.48), at −0.09 C/m². Of that, +0.37 comes from the electrons with the atoms held, and −0.46 from the atoms' shifts.", "A plate's most nearly longitudinal thickness vibration has a coupling k² of up to 0.3%, with the plate's normal along (x, y, z) = (−0.78, 0.62, 0.01). Along it, the static permittivity with the cell held is 8.4, and the stiffness against stretching is 43 GPa. A shear thickness vibration's k² is up to 0.7%, with the normal along (x, y, z) = (−0.35, −0.64, 0.69). Its motion is along (x, y, z) = (0.50, 0.53, 0.69), with an e of 0.07 C/m² in size and a stiffness at zero field of 9.1 GPa. The static permittivity along that normal is 8.5.", "In a film that its substrate holds in the plane, the transverse coefficient e₃₁,f, which is the charge on its faces for a stretch in the plane, is up to 0.17 C/m² in size, with the film's normal along (x, y, z) = (0.00, 0.37, 0.93). With that normal, e₃₁,f is +0.17 C/m² for a stretch along (x, y, z) = (0.46, 0.82, −0.33), against −0.10 for one across that. Of the +0.17, −0.39 comes from the electrons with the atoms held, and +0.56 from the atoms' shifts. The harvesting figure e₃₁,f²/ε is up to 0.34 GPa, with the normal along (x, y, z) = (−0.29, −0.24, 0.93), where the film's relative permittivity is 9.2.", "In size, the largest longitudinal d is 2.9 pC/N, along (x, y, z) = (0.85, −0.51, 0.16). The largest voltage coefficient g of a plate with electrodes on its faces, which is d over the free crystal's permittivity, both along its normal, is 38.7 mV m/N, along (x, y, z) = (0.84, −0.51, 0.15). The largest shear coefficient of any cut is 8.4 pC/N in size, with the field along (x, y, z) = (−0.36, 0.16, 0.92), and the shear in the plane normal to the field. The hydrostatic coefficient, which is the polarisation that an equal pressure on all sides gives, is 2.8 pC/N in size.", "The electrons' and the atoms' parts largely cancel, so e and the figures that follow from it are rough."]}, "run_times": {"this_property": ["r²SCAN+rVV10 finite-difference Γ-point phonons with their ground state (6 atoms, 120 k-points): 2.1 min on 16 vCPUs (Intel Xeon).", "r²SCAN DFPT permittivity and Born charges with their ground state (6 atoms, 120 k-points, further k-points of its own for the field's response): 19 s on 16 vCPUs (Intel Xeon).", "r²SCAN+rVV10 single point with Berry-phase polarisation, 13 runs (6 atoms, 5×5×5 k-mesh): 29 to 62 s each on 4 vCPUs (Intel Xeon), summing to 10 min.", "Together these used 79 vCPU-minutes."]}}